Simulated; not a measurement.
{"step": "Ni(Me-amd)* → Ni* + Me-amd*", "abbreviations": {"Me-amd": "N,N'-dimethylacetamidinate, C4H9N2"}, "face": "NiAl(110)", "about": "Part of a network of reactions for the thermal atomic layer deposition of NiAl on itself. The slab was cut from the crystal at rev-vdW-DF2's lattice (a = 2.881 Å), and is 6.2 Å thick, with its lowest 50% of atoms held and Al and Ni outermost. In rev-vdW-DF2 it had the lowest surface energy of 8 endings of 5 low-index faces that aren't polar, each in its smallest cell, at chemical potentials midway between those of the film's equilibria with its two neighbouring solids. In rev-vdW-DF2's tests of this slab with Cl, CO and an adatom, a finer k-mesh than the energies' moved an energy of adsorption by up to 0.02 eV (1.2%), a wider cell (where the site was the same) by 0.01 eV (1.1%), and more held layers by 0.04 eV (2.9%), where the percentages are of those energies' mean size.", "method": "Plane-wave PAW DFT in our DFT code. rev-vdW-DF2 made the structures and vibrations, from starts that learned potentials proposed, and r²SCAN+rVV10, optB88-vdW and RPBE are single points on those structures. optB88-vdW is close kin to rev-vdW-DF2, so their agreement shows little, and RPBE has no dispersion, so it binds large fragments too weakly. A star marks what is adsorbed. Each fragment is alone in its cell on a clean face, where a film that grows is crowded and rough. Energies are electronic, with no zero-point energy unless they say so. The slab is Al32Ni32, with its lowest 32 atoms held, in a cell of 0.94 nm² by 25 Å, with a dipole correction. Its k-mesh is 2×2 shifted for structures and 3×3 for energies, which are extrapolated from a Gaussian smearing of 0.2 eV. Each energy had a search for lower electronic states. rev-vdW-DF2's also tested for a magnet, and the other methods have spin only where it found one. Wavenumbers are with the slab held still, so by the reduced mass the stretch of a bond to one of its atoms is too low, by up to about half where that atom is much the lighter. Reactants and products are each at their lowest found, and apart, from runs that aren't among those timed here. Atoms count as bonded within 1.22 times the sum of their covalent radii plus 0.1 Å, and hollows of different stacking aren't told apart.", "search": "The learned potential PET-MAD began 32 scans, and refined the lowest, which it also tried at 24 other places. Another learned potential climbed from 32 copies of the lowest tops. DFT tried 2 of the lowest paths, and a lower one may exist. Moves between sites and conformers are taken to be faster than the step. One calculator jumped between all these structures, which is the likely cause of any warning on its trajectory's energy.", "known_errors": ["Against 15 barriers of small molecules on Ru, Rh, Ir and NiAl, derived from measurements (three are those of functionals that match molecular beams, one of them RPBE), the mean absolute error was 0.41 eV (46% of the mean size) in rev-vdW-DF2, 0.50 (55%) in r²SCAN+rVV10, 0.35 (39%) in optB88-vdW and 0.16 (18%) in RPBE. On average rev-vdW-DF2 put the 7 from the gas 0.56 eV (77%) too low, the 5 splittings on the surface 0.29 eV (31%) too low and the 3 recombinations 0.28 eV (22%) too high. In rev-vdW-DF2, 29 differences between them of over 0.2 eV (0.87 on average) were 58% off, and 86% had the right sign. So rev-vdW-DF2 missed our pass mark (0.2 eV and 25%, with differences under 50% off and 85% right in sign). RPBE met it. Trends between faces are barely tested. No measured case had a halogen, a precursor or a large ligand, or was on Mo or a silicide.", "In all 26 whole reactions that were checked against tabulated enthalpies (of metal halides, carbonyls and RuO₄), all four methods put the way from the gaseous precursor to the film too far uphill, by a mean 1.6 to 1.9 eV a molecule (47% to 57% of the mean size). Their spread doesn't show this error, and how it's shared among the steps is unknown.", "A random 162 steps were searched again on PET-MAD alone, about three times as hard and from another seed. In rev-vdW-DF2 its top was over 0.1 eV lower (about 14% of a typical barrier) in 24, and that much higher in 11. Only 10 of the lower ones were converged saddles that lead to the products, and those were at most 0.5 eV lower.", "As a test of the program alone, VASP made r²SCAN+rVV10 single points on the same structures for 1099 steps of smaller fragments without spin. Its barriers differed from our DFT code's by a mean 0.004 eV (0.6% of their mean size), and by at most 0.03."], "outcome": "The top is a saddle that was converged on DFT's forces, with a negative curvature along its mode. DFT relaxations from its two sides gave the structures before and after it. Those could stop at 0.05 eV/Å, so either may be a shelf and no true minimum.", "top_above_the_reactants_eV": {"rev-vdW-DF2": 0.43, "r²SCAN+rVV10": 0.49, "optB88-vdW": 0.44, "RPBE": 0.78, "range": "0.35 eV, 65% of their mean size (0.06 eV without RPBE)"}, "reaction_energy_eV": {"rev-vdW-DF2": 0.23, "r²SCAN+rVV10": 0.32, "optB88-vdW": 0.21, "RPBE": 0.38, "range": "0.17 eV, 60% of their mean size (0.11 eV without RPBE)", "signs": "agree"}, "rates": {"about": "By transition-state theory, at kT/h over the highest in free energy of the top and the two sides, with no tunnelling, diffusion or count of equivalent paths. Where two fragments meet, a constant is per site, and is to be multiplied by both coverages. The adsorbate's atoms vibrate harmonically on a rigid slab, with imaginary modes and those under 50 cm⁻¹ raised to that, which understates the entropy of what is loosely bound.", "°C": [200, 300, 400], "forward": {"rev-vdW-DF2_zero_point_change_to_the_top_eV": -0.01, "rev-vdW-DF2_prefactor_over_the_top_at_300_°C_per_s": "1.3e+12", "log10_rate_constant_per_s": {"rev-vdW-DF2": [7.7, 8.4, 9.0], "r²SCAN+rVV10": [7.1, 8.0, 8.6], "optB88-vdW": [7.5, 8.3, 8.9], "RPBE": [3.9, 5.3, 6.4], "range": [3.8, 3.1, 2.6], "range_without_RPBE": [0.6, 0.4, 0.4]}}, "backward": {"rev-vdW-DF2_zero_point_change_to_the_top_eV": -0.01, "rev-vdW-DF2_prefactor_over_the_top_at_300_°C_per_s": "6.9e+11", "log10_rate_constant_per_s": {"rev-vdW-DF2": [9.8, 10.2, 10.4], "r²SCAN+rVV10": [10.2, 10.5, 10.7], "optB88-vdW": [9.5, 9.9, 10.2], "RPBE": [7.6, 8.4, 8.9], "range": [2.6, 2.1, 1.8], "range_without_RPBE": [0.7, 0.6, 0.5]}}}, "in_rev-vdW-DF2": {"apart": {"Ni(Me-amd)*": "Ni to 2 Al and 2 Ni; N to 1 Al", "Ni*": "Ni to 2 Al and 2 Ni", "Me-amd*": "N to 1 Al (×2)"}, "along_the_path": {"before": {"eV_against_the_top_on_the_structures_mesh": -0.3, "parting_Ni1–N6_Å": 2.05, "bonded": "Ni to 2 Al and 2 Ni; N to 1 Al (×2)"}, "top": {"eV_against_the_top_on_the_structures_mesh": 0.0, "parting_Ni1–N6_Å": 3.21, "bonded": "Ni to 2 Al and 2 Ni; N to 1 Al (×2)"}, "after": {"eV_against_the_top_on_the_structures_mesh": -0.01, "parting_Ni1–N6_Å": 3.37, "bonded": "Ni to 2 Al and 2 Ni; N to 1 Al and 1 Ni; N to 1 Al"}}, "at_the_top": {"bonds_to_the_slab_Å": {"Ni1–Ni(s)": [2.3, 2.31], "Ni1–Al(s)": [2.35, 2.51], "N6–Al(s)": [2.06], "N12–Al(s)": [1.96]}, "own_bonds_Å": {"C2–N6": 1.47, "N6–C7": 1.36, "C7–C8": 1.5, "C7–N12": 1.32, "N12–C13": 1.46}, "bader_charge_e": -1.55, "bader_charges_e": {"Ni1": -0.67, "C2": 0.3, "N6": -1.29, "C7": 1.01, "C8": 0.01, "N12": -1.35, "C13": 0.32}, "work_function_eV": {"clean": 4.89, "with_it": 3.42}, "d_band_centre_of_the_bonded_atoms_when_clean_eV": -1.53, "largest_move_of_a_slab_atom_Å": 0.22, "wavenumbers_cm-1": "41 61 91 104 122 130 146 190 194 196 215 237 272 311 362 423 519 545 603 806 947 1000 1020 1074 1085 1094 1128 1139 1329 1357 1376 1398 1405 1416 1427 1430 1445 1455 1524 2845 2902 2923 2947 2956 2965 2979 3006 3080", "structure_Å": "Ni1 0.00 0.00 1.44; C2 -2.85 2.58 2.61; H3 -2.09 2.58 3.41; H4 -3.83 2.88 3.02; H5 -2.55 3.37 1.89; N6 -2.91 1.30 1.90; C7 -3.20 0.21 2.67; C8 -3.34 0.39 4.16; H9 -2.38 0.66 4.61; H10 -3.71 -0.52 4.64; H11 -4.04 1.21 4.38; N12 -3.37 -0.96 2.10; C13 -3.47 -2.17 2.92; H14 -3.32 -3.04 2.26; H15 -2.69 -2.21 3.69; H16 -4.46 -2.27 3.39; Al(s) -1.77 1.24 0.17; Al(s) 1.52 -1.07 0.01; Ni(s) 0.79 1.48 -0.13; Ni(s) -1.06 -1.22 -0.21; Al(s) -3.50 -1.14 0.15"}}, "doubts": ["Some of these results are doubtful; see the notes after them."], "notes_on_the_results": {"doubts": ["On a rigid slab the saddle has no imaginary mode, so its lowest one is left out of the rates."]}, "run_times": ["a search for a fragment's poses with the learned potential PET-MAD (80 atoms): 884 s on 16 vCPUs (AMD EPYC).", "a search for a step's saddles with the learned potential PET-MAD (80 atoms): 1,853 s on 16 vCPUs (AMD EPYC).", "rev-vdW-DF2 search for a saddle and its ends in our DFT code, with the learned potential PET-MAD choosing the steps (80 atoms): 683 s on 16 vCPUs (AMD EPYC).", "rev-vdW-DF2 relaxation of a slab in our DFT code (64 atoms): 23 s on 16 vCPUs (AMD EPYC).", "rev-vdW-DF2 single point on a slab in our DFT code, with a search for lower electronic states, 3 runs (64 to 80 atoms): 12 to 337 s each on 16 vCPUs (AMD EPYC).", "r²SCAN+rVV10 single point on a slab in our DFT code, with a search for lower electronic states, 2 runs (64 to 80 atoms): 68 to 176 s each on 16 vCPUs (AMD EPYC).", "optB88-vdW single point on a slab in our DFT code, with a search for lower electronic states, 2 runs (64 to 80 atoms): 25 to 54 s each on 16 vCPUs (AMD EPYC).", "RPBE single point on a slab in our DFT code, with a search for lower electronic states, 2 runs (64 to 80 atoms): 17 to 33 s each on 16 vCPUs (AMD EPYC).", "searches for saddles and their ends with a learned potential, and not DFT (80 atoms): 10 s on one shared H100.", "rev-vdW-DF2 force constants of an adsorbate by finite differences in our DFT code, 3 runs (80 atoms): 332 to 506 s each on 16 vCPUs (AMD EPYC)."]}